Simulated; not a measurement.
{"formula": "CsZnMnCl5", "space_group": "C2/c", "property": "orbital make-up of the electronic states", "method": {"name": "r²SCAN+U+rVV10 (U = 1.7 eV on Mn), with Löwdin's projections of the states", "program": "our DFT code", "known_error": "In our tests on eleven compounds of Cr to Ni, VASP's U, which acts on other orbitals than our DFT code's, gave the d states 1 to 9 points more of the valence edge, in one made the lowest empty state another band's, and moved the d states' centre up by up to 0.4 eV and the anion's p down by up to 0.6 in the five where those were compared, while another choice of orbitals often changes a share by 10 to 60% of itself."}, "notes": ["Our DFT code projects the states on free atoms' orbitals, made orthogonal by Löwdin's method, and our own script averages over energy, so counts and shares are approximate.", "A shell's centre is the mean energy of the middle 80% of its filled states, over all its element's atoms, and its marks are the means around their 10% and 90% points. Its count includes its share of the bonds, so a formally empty shell has one too.", "In our tests against measurement (in arXiv:1505.05245 and arXiv:2007.11150), r²SCAN put the d states of Zn and Cd 1.6 to 3.2 eV too high.", "Energies are from the valence-band top, and states are counted down to −12 eV, or −17 for Cs 5p, Zn 3d and Cl 3p. A shell may have gaps between its marks, so its centre is a mean and needn't be a level. Weight in a distant band can pull a mark far out, and the centre too.", "The U lowers the filled states of the shell that it acts on and raises the empty ones, so these figures depend on its size.", "The shares of the highest filled and the lowest empty state are means over any states that are degenerate with them. Those within 0.3 eV can differ, since a flatter band nearby can outweigh that state.", "The empty d shell of Cs isn't projected on, so the other atoms' shares take in part of that weight.", "These states are calculated without spin–orbit coupling, which would split Cs 5p.", "The remaining notes are on the crystal's structure and ground state.", "In our tests on five chlorides and bromides, the gap in r²SCAN with a U was up to 1.5 eV too narrow.", "r²SCAN+U+rVV10 can choose the wrong magnetic order, or give one to a crystal that really has none."], "caution": "Some of these results are doubtful; see the notes after them.", "values": {"filled_shells": {"Cs 5p": {"electrons_per_atom": 6.0, "centre_eV": -6.24, "lower_mark_eV": -6.3, "upper_mark_eV": -5.3}, "Zn 3d": {"electrons_per_atom": 10.0, "centre_eV": -5.49, "lower_mark_eV": -5.7, "upper_mark_eV": -4.2}, "Mn 3d": {"electrons_per_atom": 5.2, "centre_eV": -2.69, "lower_mark_eV": -3.9, "upper_mark_eV": -0.7}, "Cl 3p": {"electrons_per_atom": 5.7, "centre_eV": -1.94, "lower_mark_eV": -4.2, "upper_mark_eV": -0.9}}, "shares_within_0.3_eV_of_the_valence_band_top_percent": {"Cl 3p": 62, "Mn 3d": 35, "Zn 3d": 1, "the rest": 3}, "shares_within_0.3_eV_of_the_conduction_band_bottom_percent": {"Mn 3d": 32, "Cl 3p": 7, "the rest": 60}, "shares_of_the_highest_filled_state_percent": {"Cl 3p": 63, "Mn 3d": 33, "Zn 3d": 1, "the rest": 3}, "shares_of_the_lowest_empty_state_percent": {"Mn 3d": 18, "Cl 3p": 6, "the rest": 76}}, "structure": {"cell": {"a": 8.85, "b": 11.838, "c": 9.155, "beta": 111.82}, "sites": [["Cs", "4e", 0, 0.3498, 0.25], ["Zn", "4e", 0, 0.6933, 0.25], ["Mn", "4a", 0, 0, 0], ["Cl", "4e", 0, 0.0652, 0.25], ["Cl", "8f", 0.1032, 0.1981, 0.6048], ["Cl", "8f", 0.1951, 0.4132, 0.9338]], "relaxed_in": "r²SCAN+U+rVV10 (U = 1.7 eV on Mn)", "starting_structure": "a calculated one from the Alexandria database"}, "ground_state": {"method": "r²SCAN+U+rVV10", "program": "our DFT code", "energy_above_hull_meV_per_atom": 43, "magnetic_order": "antiferromagnetic"}, "notes_on_the_results": {"notes": ["The highest energy at which Cs 5p holds most of the states is −6.12 eV, and the next band begins 0.40 eV above that.", "The rest of the states lies in shells that aren't named, such as most elements' outer s, or in no orbital, as between the atoms. At the conduction-band bottom it is so large that the named shells are a poor description. Most metals' empty p shells aren't projected on, so their neighbours' counts and shares take in part of that weight."]}, "run_times": {"this_property": ["Our DFT code, r²SCAN+U+rVV10 single point with density of states (32 atoms, 3×3×3 k-mesh, 245-point k-mesh for the density of states, spin-polarised): 14 min on 16 vCPUs (Intel Xeon)."]}}